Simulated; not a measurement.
{"formula": "NiMn2Fe3(PO4)6", "space_group": "P1", "property": "relaxed structure and formation energy", "method": {"name": "r²SCAN+U (U = 2.4 eV on Ni, 1.7 eV on Mn and 2.5 eV on Fe)", "program": "dft", "known_error": "On oxides and halides with a U in our tests, it missed measured formation enthalpies by 0.03 eV per atom and volumes by 1% on average. Its competing phases and elements may have used any of our builds. Put on one zero, their energies agreed within 0.13 meV per atom in nine of ten, but about one magnetic run in fifty ended in another state."}, "notes": ["A learned potential took the relaxation's first steps, and DFT finished it. No distortion of lower symmetry was looked for, except any that an order of spins or orbitals brings, so the crystal may be unstable against one.", "The hull is built from a list of measured and predicted phases of these elements, in the same method. Most of those were relaxed by a learned potential and then loosely by DFT, which in a few left the potential's cell as it was.", "The energies of the metals with a U, and of O₂, F₂ and Cl₂, each have a shift that is fitted to measured formation enthalpies.", "A label such as Mn1 counts that element's sites, in the structure's order.", "The formation energy is relative to Ni's fitted energy, Mn's fitted energy, Fe's fitted energy, black P (measured enthalpies usually start from red P or else from white P, which lies higher) and O₂'s fitted energy.", "In our tests on oxides, the gap in r²SCAN with a U missed measured ones by 0.5 eV on average, and was about as often too wide as too narrow.", "r²SCAN+U can choose the wrong magnetic order, or give one to a crystal that really has none.", "With a U, an order of the d orbitals can distort a crystal far more than it really does."], "caution": "Some of these results are doubtful; see the notes after them.", "values": {"formation_energy_eV_per_atom": -2.12, "energy_above_hull_meV_per_atom": 80, "band_gap_eV": 0.24, "gap_is_direct": false, "least_direct_gap_eV": 0.31, "density_g_per_cm3": 3.52, "volume_Å3_per_atom": 11.86, "magnetic_order": "ferrimagnetic", "kind_of_order_is_decided_in_this_method": false, "net_moment_μB_per_formula_unit": 14.0, "dimensions_of_bonding": 3, "is_polar": true, "nearest_neighbours_Å": {"P–O": 1.5, "Fe–O": 1.88, "Ni–O": 1.88, "Mn–O": 1.97}, "neighbours": {"Ni": "6 O at 1.88 to 2.22 Å [NiO₆ octahedron, uneven bonds, angles 72 to 108°]", "Mn1 and Mn2": "6 O (4 at 1.97 to 2.00 and 2 at 2.28 to 2.32 Å)", "Fe1, Fe2 and Fe3": "6 O at 1.88 to 2.21 Å [FeO₆ octahedron, uneven bonds, angles 70 to 109°]", "P1, P2, P3, P4, P5 and P6": "4 O at 1.50 to 1.59 Å", "O1 and O17": "1 P at 1.56 to 1.57 Å, 1 Mn at 1.98 Å and 1 Ni at 2.05 to 2.22 Å", "O2, O11 and O15": "1 P at 1.54 to 1.55 Å, 1 Fe at 1.99 to 2.00 Å (P–O–Fe 125 to 127°) and 1 Mn at 2.28 to 2.31 Å", "O3, O5, O6, O7, O8, O10, O13, O14 and O24": "1 P at 1.50 to 1.52 Å and 1 Fe at 1.88 to 1.94 Å (P–O–Fe 142 to 157°)", "O4, O9 and O23": "1 P at 1.50 to 1.52 Å and 1 Ni at 1.88 to 1.95 Å (P–O–Ni 143 to 152°)", "O12, O16, O18, O19, O20 and O21": "1 P at 1.57 to 1.59 Å, 1 Mn at 1.97 to 2.00 Å and 1 Fe at 2.09 to 2.21 Å", "O22": "1 P at 1.55 Å, 1 Ni at 1.90 Å (P–O–Ni 127°) and 1 Mn at 2.32 Å"}, "shortest_distances_of_other_pairs_Å": {"Ni–Mn": 2.94, "Mn–Fe": 2.96}, "lowest_mixture_of_other_formulas": [{"formula": "FePO4", "space_group": "P-1", "share_of_atoms": 0.5, "formation_energy_eV_per_atom": -2.197, "structure_is_from": "the Materials Project"}, {"formula": "MnPO4", "space_group": "P2_1/c", "share_of_atoms": 0.333, "formation_energy_eV_per_atom": -2.34, "structure_is_by_analogy": true}, {"formula": "Ni2P2O7", "space_group": "P2_1/c", "share_of_atoms": 0.153, "formation_energy_eV_per_atom": -2.1, "structure_is_from": "the Materials Project"}, {"formula": "O2", "share_of_atoms": 0.014}], "energy_above_that_mixture_meV_per_atom": 80}, "structure": {"cell": {"a": 8.217, "b": 8.224, "c": 8.528, "alpha": 93.11, "beta": 117.65, "gamma": 117.28}, "sites": [["Ni", "1a", 0, 0, 0], ["Mn", "1a", 0.7022, 0.6315, 0.3414], ["Mn", "1a", 0.7028, 0.1354, 0.8425], ["Fe", "1a", 0.0016, 0.4916, 0.5011], ["Fe", "1a", 0.4063, 0.7756, 0.1889], ["Fe", "1a", 0.4075, 0.2761, 0.6875], ["P", "1a", 0.1812, 0.3801, 0.8803], ["P", "1a", 0.2194, 0.8893, 0.8077], ["P", "1a", 0.493, 0.1924, 0.3777], ["P", "1a", 0.5017, 0.6819, 0.5951], ["P", "1a", 0.9082, 0.5919, 0.093], ["P", "1a", 0.9186, 0.0723, 0.3084], ["O", "1a", 0.0006, 0.2244, 0.9054], ["O", "1a", 0.0408, 0.7388, 0.6074], ["O", "1a", 0.0614, 0.4513, 0.7365], ["O", "1a", 0.0954, 0.9562, 0.8502], ["O", "1a", 0.1316, 0.0961, 0.4509], ["O", "1a", 0.1335, 0.6305, 0.1673], ["O", "1a", 0.2731, 0.6352, 0.5207], ["O", "1a", 0.2757, 0.2963, 0.8125], ["O", "1a", 0.2858, 0.1762, 0.2329], ["O", "1a", 0.3338, 0.8176, 0.9528], ["O", "1a", 0.3724, 0.5333, 0.0757], ["O", "1a", 0.4078, 0.0513, 0.7932], ["O", "1a", 0.516, 0.0328, 0.316], ["O", "1a", 0.5333, 0.5281, 0.6668], ["O", "1a", 0.5356, 0.1958, 0.5749], ["O", "1a", 0.548, 0.6935, 0.436], ["O", "1a", 0.6654, 0.8854, 0.753], ["O", "1a", 0.6806, 0.4006, 0.4104], ["O", "1a", 0.7342, 0.8687, 0.2813], ["O", "1a", 0.7402, 0.3874, 0.932], ["O", "1a", 0.8578, 0.571, 0.2506], ["O", "1a", 0.877, 0.0704, 0.1109], ["O", "1a", 0.8768, 0.746, 0.0262], ["O", "1a", 0.8997, 0.2364, 0.3677]], "relaxed_in": "r²SCAN+U (U = 2.4 eV on Ni, 1.7 eV on Mn and 2.5 eV on Fe)", "before_relaxation": {"source": "a calculated one from the Alexandria database", "space_group": "R3", "cell": {"a": 8.646, "c": 20.943}, "sites": [["Ni", "3a", 0, 0, 0], ["Mn", "3a", 0, 0, 0.1424], ["Mn", "3a", 0, 0, 0.6427], ["Fe", "3a", 0, 0, 0.2885], ["Fe", "3a", 0, 0, 0.4974], ["Fe", "3a", 0, 0, 0.788], ["P", "9b", 0.0009, 0.2951, 0.8931], ["P", "9b", 0.0384, 0.6667, 0.06], ["O", "9b", 0.0066, 0.2054, 0.9546], ["O", "9b", 0.0109, 0.8095, 0.4537], ["O", "9b", 0.012, 0.1798, 0.5662], ["O", "9b", 0.0165, 0.8338, 0.069], ["O", "9b", 0.1413, 0.4675, 0.4995], ["O", "9b", 0.1415, 0.6765, 0.9994], ["O", "9b", 0.1684, 0.6838, 0.3853], ["O", "9b", 0.1702, 0.4853, 0.8848]]}}, "notes_on_the_results": {"notes": ["The lowest orders lie so close that the rougher and the final runs rank them differently, so the kind of order isn't decided.", "The crystal's relaxation began in space group R3 with 36 atoms in the primitive cell, and didn't keep that symmetry.", "Through its 6 O, Ni shares a face with 1 Mn, and corners with 6 P. Through its 6 O, Mn1 shares faces with 2 Fe, and corners with 6 P. Through its 6 O, Mn2 shares faces with 1 Ni and 1 Fe, and corners with 6 P. Through its 6 O, each Fe shares a face with 1 Mn, and corners with 6 P. Through its 4 O, each P shares corners with 1 Ni, 2 Mn and 3 Fe.", "The FePO₄ in the mixture lies 17 meV per atom below a measured form, which is in space group P3_121 (COD 1518115).", "No other structure of this formula was found to lie lower.", "Occupations of the d shells' natural orbitals, out of 1 for each spin, with U = 2.5 eV on Fe and 1.7 eV on Mn and 2.4 eV on Ni: Ni, majority 1.00 × 3, 0.99, 0.75 and minority 1.00 × 3, 0.21, 0.15; Mn2, majority 1.00 × 2, 0.99, 0.98, 0.51 and minority 0.20, 0.11, 0.07, 0.05, 0.04; Mn1, majority 1.00, 0.99 × 2, 0.98, 0.48 and minority 0.21, 0.11, 0.07, 0.05, 0.04; Fe3, majority 1.00, 0.99 × 4 and minority 0.23, 0.20, 0.11, 0.10, 0.08. Other sites are left out.", "The electrons with a U may settle in several states, and this is the lowest that a search found in this cell. The orbitals with a U have less symmetry than the starting structure, and the atoms were free to follow.", "The band gap is indirect, from the zone-boundary point k = (0.5, 0, −0.5) to a point near k = (−0.31, 0.39, 0.34). Both edges of the gap belong to the majority spin. The least direct gap within one spin lies at a point near k = (−0.19, 0.29, 0.36). Here k is in the reciprocal axes of the conventional cell."]}, "run_times": {"relaxation_and_ground_state": ["The learned potential PET-OMat, first guess at the structure, which DFT may not use (36 atoms): 14 s on 4 vCPUs (AMD EPYC).", "r²SCAN+U single point, 154 runs (spin-polarised): from 10 s (36 atoms, 3×3×3 k-mesh) to 5.8 min (72 atoms, 64 k-points) on 16 vCPUs, summing to 2.7 h.", "r²SCAN+U search for the lowest filling of the orbitals, 2 runs (36 atoms, spin-polarised, light settings): 3.2 min (9 k-points) and 4.8 min (8 k-points) on 4 vCPUs (AMD EPYC).", "r²SCAN+U search for the lowest filling of the orbitals (72 atoms, 4 k-points, spin-polarised, light settings): 73 s on 16 vCPUs (AMD EPYC).", "r²SCAN+U relaxation, 16 runs (spin-polarised): from 47 s (36 atoms, 98 k-points, 6 steps) to 30 min (72 atoms, 60 k-points, 24 steps) on 16 vCPUs (AMD EPYC), summing to 1.8 h.", "r²SCAN+U single point, 16 runs (spin-polarised, light settings): from 26 s (36 atoms, 4×4×4 k-mesh) to 6.8 min (72 atoms, 32 k-points) on 16 vCPUs (AMD EPYC), summing to 31 min.", "r²SCAN+U relaxation, 2 runs (36 atoms, 98 k-points, spin-polarised): 11 min (8 steps) and 17 min (11 steps) on 16 vCPUs (AMD EPYC).", "r²SCAN+U single point with band energies, 3 runs (36 atoms, 120 k-points, spin-polarised): from 2.5 min (bands at 30 k-points) to 4.0 min (bands at 198 k-points) on 16 vCPUs (AMD EPYC), summing to 9.0 min.", "Together these used 90 vCPU-hours."]}}